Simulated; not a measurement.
{"formula": "MgPt2Zn6", "space_group": "C2/m", "property": "relaxed structure and formation energy", "method": {"name": "r²SCAN", "program": "our DFT code", "known_error": "On alloys and other crystals with few anions or none in our tests, it missed measured formation enthalpies by 0.05 eV per atom and volumes by 1.5% on average. Its competing phases and elements may have used any of our builds. Put on one zero, their energies agreed within 0.13 meV per atom in nine of ten, but about one magnetic run in fifty ended in another state."}, "notes": ["The values with spin–orbit coupling rest on a further run, with no atom moved. All the others leave it out. In our tests on six compounds, our DFT code and VASP differed by 0.01 eV per atom on average in the coupling's effect on the formation energy.", "The hull is built from a list of measured and predicted phases of these elements, in the same method. Most of those were relaxed by a learned potential and then loosely by DFT, which in a few left the potential's cell as it was.", "In our tests the cohesive energies of 22 transition metals missed by 0.4 eV per atom on average, and a compound carries its elements' errors in proportion.", "The states at the Fermi level are averaged over about 0.1 eV.", "A label such as Zn1 counts that element's sites, in the structure's order.", "The formation energy is relative to hcp Mg, fcc Pt and hcp Zn.", "Our list of phases has no other structure of this formula, so none was compared."], "caution": "Some of these results are doubtful; see the notes after them.", "values": {"formation_energy_eV_per_atom": -0.423, "energy_above_hull_meV_per_atom": 32, "cohesive_energy_eV_per_atom": 2.86, "band_gap_eV": 0.0, "states_at_fermi_level_per_eV_per_atom": 0.22, "unenhanced_sommerfeld_coefficient_mJ_per_K2_per_mol_of_atoms": 0.51, "density_g_per_cm3": 10.4, "volume_Å3_per_atom": 14.31, "magnetic_order": "none", "formation_energy_with_spin_orbit_eV_per_atom": -0.409, "band_gap_with_spin_orbit_eV": 0.0, "states_at_fermi_level_with_spin_orbit_per_eV_per_atom": 0.22, "dimensions_of_bonding": 3, "is_polar": false, "nearest_neighbours_Å": {"Pt–Zn": 2.68, "Zn–Zn": 2.68, "Mg–Pt": 2.73}, "neighbours": {"Mg": "4 Pt at 2.73 Å and 8 Zn (4 at 2.74, 2 at 2.77 and 2 at 2.78 Å) [cuboctahedron]", "Pt": "10 Zn at 2.68 to 2.80 Å and 2 Mg at 2.73 Å [cuboctahedron]", "Zn1": "8 Zn at 2.68 to 2.73 Å, 3 Pt (1 at 2.73 and 2 at 2.75 Å) and 1 Mg at 2.78 Å [cuboctahedron]", "Zn2": "4 Pt (2 at 2.69, 1 at 2.78 and 1 at 2.80 Å), 5 Zn (2 at 2.69, 1 at 2.72 and 2 at 2.77 Å) and 3 Mg (2 at 2.74 and 1 at 2.77 Å) [cuboctahedron]", "Zn3": "9 Zn at 2.68 to 2.77 Å and 3 Pt (2 at 2.68 and 1 at 2.72 Å) [cuboctahedron]"}, "shortest_distances_of_other_pairs_Å": {"Mg–Mg": 3.79, "Pt–Pt": 3.79}, "lowest_mixture_of_other_formulas": [{"formula": "PtZn3", "space_group": "I4/mmm", "share_of_atoms": 0.667, "formation_energy_eV_per_atom": -0.441, "structure_is_from": "the Materials Project"}, {"formula": "Mg2PtZn3", "space_group": "R-3m", "share_of_atoms": 0.333, "formation_energy_eV_per_atom": -0.485, "structure_is_from": "Alexandria"}], "energy_above_that_mixture_meV_per_atom": 32}, "structure": {"cell": {"a": 8.737, "b": 3.787, "c": 8.244, "beta": 70.78}, "sites": [["Mg", "2a", 0, 0, 0], ["Pt", "4i", 0.3284, 0, 0.2252], ["Zn", "4i", -0.0021, 0, 0.3375], ["Zn", "4i", 0.3353, 0, 0.8828], ["Zn", "4i", 0.3322, 0, 0.5539]], "relaxed_in": "r²SCAN", "before_relaxation": {"source": "a calculated one from the Alexandria database", "space_group": "C2/m", "cell": {"a": 7.458, "b": 4.504, "c": 8.164, "beta": 96.94}, "sites": [["Mg", "2a", 0, 0, 0], ["Pt", "4i", 0.3548, 0, 0.2082], ["Zn", "4i", 0.0131, 0, 0.3365], ["Zn", "4i", 0.3193, 0, 0.8721], ["Zn", "4i", 0.334, 0, 0.5409]]}}, "notes_on_the_results": {"notes": ["DFT reaches this structure both by itself and after a learned potential has taken the relaxation's first steps. No distortion of lower symmetry was looked for, except any that an order of spins or orbitals brings, so the crystal may be unstable against one.", "The crystal's relaxation moved far from the starting structure.", "No lower state came from starting with parallel spins."]}, "run_times": {"relaxation_and_ground_state": ["The learned potential PET-MAD, first guess at the structure, which DFT may not use (9 atoms): 12 s on 4 vCPUs (AMD EPYC).", "Our DFT code, r²SCAN single point, 3 runs (9 atoms): from 10 s (75 k-points, spin-polarised) to 13 s (72 k-points, spin-polarised) on 4 vCPUs, summing to 34 s.", "Our DFT code, r²SCAN single point, 3 runs (9 atoms): from 7 s (256 k-points, spin-polarised, light settings) to 11 s (720 k-points) on 16 vCPUs (AMD EPYC), summing to 27 s.", "Our DFT code, r²SCAN relaxation, 3 runs (9 atoms): from 11 s (300 k-points, 4 steps) to 51 s (720 k-points, 16 steps) on 16 vCPUs (AMD EPYC), summing to 85 s.", "Our DFT code, r²SCAN relaxation, 2 runs (9 atoms): 15 s (120 k-points, 3 steps) and 16 s (108 k-points, 7 steps) on 4 vCPUs (AMD EPYC).", "Our DFT code, r²SCAN single point with band energies (9 atoms, 384 k-points, bands at 482 k-points): 14 s on 16 vCPUs (AMD EPYC).", "Our DFT code, r²SCAN single point with density of states (9 atoms, 144 k-points, 1,152-point k-mesh for the density of states): 12 s on 16 vCPUs (AMD EPYC).", "Our DFT code, r²SCAN+SOC single point with density of states (9 atoms, 144 k-points, 1,152-point k-mesh for the density of states): 42 s on 16 vCPUs (AMD EPYC).", "Together these used 53 vCPU-minutes."]}}